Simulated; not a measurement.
{"material": "amorphous Ga₆₃Zn₃₇ oxide", "nominal_atomic_percent": {"Ga": 27.21, "O": 56.8, "Zn": 15.98}, "how_its_cells_were_made": "The learned potential PET-MAD-S 1.6 cooled 6 melts of about 100 atoms (starting temperature 3000 to 3400 K) at 65 to 76 K/ps, with its pressure corrected to DFT's, to 45% of their starting temperature, and then to 300 K in a few ps. VASP, in r²SCAN+rVV10 without spin, then relaxed each glass's atoms and volume at 0 K. Springs kept the hot anions from pairing. So fast a quench leaves more disorder than a real glass has, and the composition may really crystallise or unmix.", "cells": 6, "density": {"method": "The volume that VASP's r²SCAN+rVV10 gave after the learned potential's quench.", "known_error": "It was 4% from the measured density (root mean square) in 45 oxide glasses and dense films.", "g_per_cm3": 5.27}, "thermal_conductivity": {"method": "Calculated by the harmonic theory of Allen and Feldman, in r²SCAN+rVV10 without spin, by our plane-wave PAW DFT code. That relaxed each cell's atoms again at its volume, to 0.003 eV/Å, and found its force constants by perturbation theory, at 500 eV and Γ. They were interpolated to 4×4×4 wavevectors, with the long-ranged forces of the Born charges. A mode's diffusivity sums its couplings to the others by the heat flux, and we gave that sum's delta function a Gaussian's standard deviation of 1 to 1.1 meV, which is four spacings of the lower half of the modes. The modes have Bose–Einstein statistics, and the structure is frozen at every temperature. Anharmonicity, the long free paths of sound waves, any electrons' heat and a film's interfaces are left out.", "known_error": "It usually reads low, and it failed its check on films. For about 55 bulk oxide glasses at room temperature, it gave a median 0.8 of the measured value, and 0.65 to 1.1 for eight in ten. About a quarter of those were measured as diffusivities, which we multiplied by our own heat capacities. For 19 oxide and nitride films the median was 0.8 too, but that range was 0.5 to 1.6, and it predicted the changes between one laboratory's films no better than assuming none. In–Zn and In–Ga–Zn oxides read 0.45 to 0.75, and no oxide of Hf or Zr could be checked. Other temperatures are nearly unchecked, and the cold values can be much lower still, as Si₃N₄'s was at 100 K.", "numerical_tests": "In tests on three to fourteen oxide cells each, other k-points, a higher cutoff or HSE06 moved the value at 300 K by under 2%. Twice the atoms moved Al₂O₃'s by 2%, and SiO₂'s by −1 ± 8%. VASP's force constants, with our own sum, agreed within 3% in two cells.", "at_300_k_w_per_m_k": 0.808, "its_standard_error_over_the_cells": 0.02, "by_cell_at_300_k_w_per_m_k": {"1": 0.826, "2": 0.782, "3": 0.818, "4": 0.769, "5": 0.759, "6": 0.891}, "thermal_diffusivity_at_300_k_mm2_per_s": 0.311, "by_temperature_w_per_m_k": {"100 K": 0.473, "150 K": 0.613, "200 K": 0.703, "250 K": 0.765, "300 K": 0.808, "400 K": 0.861, "500 K": 0.891, "600 K": 0.908}}, "minimum_thermal_conductivity": {"method": "Cahill and Pohl's formula, for comparison, with the speeds of sound from Voigt's averages of VASP's r²SCAN+rVV10 elastic constants. For those a learned potential proposed how the ions follow a strain.", "known_error": "For about 75 oxides and nitrides, the value at 300 K was a median 1.0 times the measured one, and 0.7 to 1.6 for eight in ten. Such cells' Young's moduli average about a fifth under the measured ones, so the speeds are probably a tenth low.", "longitudinal_and_transverse_speeds_km_per_s": [5.23, 2.71], "at_300_k_w_per_m_k": 0.99, "at_high_temperature_w_per_m_k": 1.1}, "thermodynamics": {"method": "Our harmonic sums over the same r²SCAN+rVV10 modes of our DFT code, at constant volume.", "known_error": "They weren't checked against measurements. They leave out anharmonicity, expansion, the glass transition and the configurational entropy.", "heat_capacity_j_per_g_k": {"100 K": 0.219, "150 K": 0.317, "200 K": 0.392, "250 K": 0.45, "300 K": 0.492, "400 K": 0.547, "500 K": 0.578, "600 K": 0.598}, "vibrational_entropy_at_300_k_j_per_k_and_mole_of_atoms": 20.8, "zero_point_energy_mev_per_atom": 67.0}, "vibrations": {"method": "Our sums over the same harmonic r²SCAN+rVV10 modes and Allen–Feldman diffusivities of our DFT code, with the cells pooled. A participation ratio is 1 where all atoms share a mode's energy equally.", "known_error": "They weren't checked against measurements. In four cells of various glasses, VASP's wavenumbers agreed within about 5 cm⁻¹ (root mean square). So small a cell describes the lowest band poorly, and overstates a localised mode's participation ratio.", "columns": ["per cent of the modes", "their mean diffusivity in mm²/s", "per cent of the conductivity at 300 K", "their mean participation ratio at Γ", "per cent of the infrared intensity at Γ, by the Born charges of every cell"], "by_wavenumber_per_cm": {"0 to 50": [1.4, 0.973, 5.7, 0.16, 0.2], "50 to 100": [8.5, 0.475, 16.9, 0.3, 1.1], "100 to 150": [11.8, 0.422, 20.3, 0.36, 2.1], "150 to 200": [10.4, 0.392, 16.3, 0.41, 3.8], "200 to 250": [8.6, 0.34, 11.2, 0.42, 4.8], "250 to 300": [7.7, 0.276, 7.8, 0.4, 5.1], "300 to 350": [6.9, 0.215, 5.2, 0.38, 6.2], "350 to 400": [5.3, 0.158, 2.7, 0.28, 6.6], "400 to 450": [3.8, 0.123, 1.4, 0.17, 8.5], "450 to 500": [4.7, 0.159, 2.1, 0.18, 13.3], "500 to 550": [5.3, 0.178, 2.4, 0.2, 14.6], "550 to 600": [5.4, 0.192, 2.4, 0.2, 10.4], "600 to 650": [5.6, 0.179, 2.1, 0.2, 8.8], "650 to 700": [5.5, 0.164, 1.7, 0.18, 6.9], "700 to 750": [4.7, 0.135, 1.1, 0.14, 3.7], "750 to 800": [3.3, 0.089, 0.4, 0.08, 3.0], "800 to 850": [0.8, 0.042, 0.0, 0.04, 0.6], "850 to 900": [0.2, 0.023, 0.0, 0.02, 0.2]}}, "dielectric_response": {"method": "Perturbation theory in r²SCAN+rVV10 by our DFT code, on a shifted 2×2×2 mesh, with the ions' part from the harmonic modes at Γ. One soft mode can dominate that part in a cell, so these are medians over every cell.", "known_error": "These weren't themselves checked against measurements. In 356 oxide cells both constants were a median 2% above those of a method in VASP, whose static constant erred by about 25% against measured oxides. That one was 1.6 to 1.8 times too high for five of nine films with much La or Zr, and only 0.4 to 0.6 of the four highest measured constants, those of Nb₂O₅, SrTa₂O₆, LaLuO₃ and a bismuth borate.", "electronic_dielectric_constant": 3.65, "static_dielectric_constant": 11.5, "mean_born_charges_e": {"Ga": 2.87, "O": -1.97, "Zn": 2.1}}, "run_times": ["r²SCAN+rVV10 relaxation, perturbation theory with a field and Allen–Feldman sums in our DFT code, 6 runs (97 to 102 atoms): 354 to 643 s each on 16 vCPUs (AMD EPYC)."]}